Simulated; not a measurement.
{"formula": "ZnGa3ON3", "space_group": "P1", "property": "electric field gradients and quadrupole couplings", "method": {"name": "r²SCAN", "program": "dft", "known_error": "In our tests on 74 crystals, 83 quadrupole couplings of various elements lay typically 10% from the measured ones, and within 25% four times in five, though small ones can be far off."}, "notes": ["The gradients are for atoms at rest. Vzz is the tensor's principal value of largest size. A coupling is the size of eQVzz/h, for the isotope's tabulated quadrupole moment Q (Stone, IAEA, INDC(NDS)-0833, 2021). A site's number counts its element's sites in the structure's order."], "caution": "Some of these results are doubtful; see the notes after them.", "values": {"sites": {"Zn1": {"Vzz_1e21_V_per_m2": 12.9, "asymmetry": 0.05, "isotope": "67Zn", "quadrupole_coupling_size_MHz": 38.2, "highest_NQR_line_MHz": 11.5}, "Zn2": {"Vzz_1e21_V_per_m2": 14.3, "asymmetry": 0.04, "isotope": "67Zn", "quadrupole_coupling_size_MHz": 42.3, "highest_NQR_line_MHz": 12.7}, "Zn3": {"Vzz_1e21_V_per_m2": 11.4, "asymmetry": 0.61, "isotope": "67Zn", "quadrupole_coupling_size_MHz": 33.6, "highest_NQR_line_MHz": 9.48}, "Zn4": {"Vzz_1e21_V_per_m2": 13.1, "asymmetry": 0.68, "isotope": "67Zn", "quadrupole_coupling_size_MHz": 38.7, "highest_NQR_line_MHz": 10.8}, "Ga1": {"Vzz_1e21_V_per_m2": -10.3, "asymmetry": 0.5, "Vzz_axis": "at 26° to its shortest bond (to N)", "isotope": "69Ga", "quadrupole_coupling_size_MHz": 42.7, "highest_NQR_line_MHz": 22.2}, "Ga2": {"Vzz_1e21_V_per_m2": -6.71, "asymmetry": 0.09, "Vzz_axis": "along c (towards a neighbouring N)", "isotope": "69Ga", "quadrupole_coupling_size_MHz": 27.8, "highest_NQR_line_MHz": 13.9}, "Ga3": {"Vzz_1e21_V_per_m2": -6.88, "asymmetry": 0.07, "Vzz_axis": "along c (towards a neighbouring N)", "isotope": "69Ga", "quadrupole_coupling_size_MHz": 28.4, "highest_NQR_line_MHz": 14.2}, "Ga4": {"Vzz_1e21_V_per_m2": -6.72, "asymmetry": 0.52, "Vzz_axis": "towards a neighbouring N", "isotope": "69Ga", "quadrupole_coupling_size_MHz": 27.8, "highest_NQR_line_MHz": 14.5}, "Ga5": {"Vzz_1e21_V_per_m2": 9.73, "asymmetry": 0.58, "Vzz_axis": "towards a neighbouring O", "isotope": "69Ga", "quadrupole_coupling_size_MHz": 40.2, "highest_NQR_line_MHz": 21.2}, "Ga6": {"Vzz_1e21_V_per_m2": 5.45, "asymmetry": 0.36, "Vzz_axis": "towards a neighbouring N", "isotope": "69Ga", "quadrupole_coupling_size_MHz": 22.5, "highest_NQR_line_MHz": 11.5}, "Ga7": {"Vzz_1e21_V_per_m2": 3.77, "asymmetry": 0.42, "Vzz_axis": "at 87° to its shortest bond (to N)", "isotope": "69Ga", "quadrupole_coupling_size_MHz": 15.6, "highest_NQR_line_MHz": 8.01}, "Ga8": {"Vzz_1e21_V_per_m2": -10.5, "asymmetry": 0.49, "Vzz_axis": "at 27° to its shortest bond (to N)", "isotope": "69Ga", "quadrupole_coupling_size_MHz": 43.5, "highest_NQR_line_MHz": 22.6}, "Ga9": {"Vzz_1e21_V_per_m2": 9.18, "asymmetry": 0.86, "Vzz_axis": "at 82° to its shortest bond (to N)", "isotope": "69Ga", "quadrupole_coupling_size_MHz": 38.0, "highest_NQR_line_MHz": 21.2}, "Ga10": {"Vzz_1e21_V_per_m2": -5.41, "asymmetry": 0.12, "Vzz_axis": "along c (towards a neighbouring N)", "isotope": "69Ga", "quadrupole_coupling_size_MHz": 22.4, "highest_NQR_line_MHz": 11.2}, "Ga11": {"Vzz_1e21_V_per_m2": -5.57, "asymmetry": 0.15, "Vzz_axis": "towards a neighbouring N", "isotope": "69Ga", "quadrupole_coupling_size_MHz": 23.0, "highest_NQR_line_MHz": 11.6}, "Ga12": {"Vzz_1e21_V_per_m2": 9.81, "asymmetry": 0.56, "Vzz_axis": "towards a neighbouring O", "isotope": "69Ga", "quadrupole_coupling_size_MHz": 40.6, "highest_NQR_line_MHz": 21.3}, "O1": {"Vzz_1e21_V_per_m2": 4.01, "asymmetry": 0.61, "isotope": "17O", "quadrupole_coupling_size_MHz": 2.48, "highest_NQR_line_MHz": 0.7}, "O2": {"Vzz_1e21_V_per_m2": -5.67, "asymmetry": 0.2, "isotope": "17O", "quadrupole_coupling_size_MHz": 3.51, "highest_NQR_line_MHz": 1.05}, "O3": {"Vzz_1e21_V_per_m2": -6.01, "asymmetry": 0.2, "isotope": "17O", "quadrupole_coupling_size_MHz": 3.72, "highest_NQR_line_MHz": 1.11}, "O4": {"Vzz_1e21_V_per_m2": -4.77, "asymmetry": 0.72, "isotope": "17O", "quadrupole_coupling_size_MHz": 2.95, "highest_NQR_line_MHz": 0.817}, "N1": {"Vzz_1e21_V_per_m2": 1.25, "asymmetry": 0.07, "isotope": "14N", "quadrupole_coupling_size_MHz": 0.618, "highest_NQR_line_MHz": 0.474}, "N2": {"Vzz_1e21_V_per_m2": 0.88, "asymmetry": 0.12, "isotope": "14N", "quadrupole_coupling_size_MHz": 0.434, "highest_NQR_line_MHz": 0.338}, "N3": {"Vzz_1e21_V_per_m2": -1.46, "asymmetry": 0.8, "isotope": "14N", "quadrupole_coupling_size_MHz": 0.722, "highest_NQR_line_MHz": 0.685}, "N4": {"Vzz_1e21_V_per_m2": 2.62, "asymmetry": 0.75, "isotope": "14N", "quadrupole_coupling_size_MHz": 1.3, "highest_NQR_line_MHz": 1.21}, "N5": {"Vzz_1e21_V_per_m2": 2.71, "asymmetry": 0.74, "isotope": "14N", "quadrupole_coupling_size_MHz": 1.34, "highest_NQR_line_MHz": 1.25}, "N6": {"Vzz_1e21_V_per_m2": 1.8, "asymmetry": 0.8, "isotope": "14N", "quadrupole_coupling_size_MHz": 0.891, "highest_NQR_line_MHz": 0.847}, "N7": {"Vzz_1e21_V_per_m2": 0.79, "asymmetry": 0.2, "isotope": "14N", "quadrupole_coupling_size_MHz": 0.393, "highest_NQR_line_MHz": 0.314}, "N8": {"Vzz_1e21_V_per_m2": 1.19, "asymmetry": 0.07, "isotope": "14N", "quadrupole_coupling_size_MHz": 0.589, "highest_NQR_line_MHz": 0.452}, "N9": {"Vzz_1e21_V_per_m2": -1.29, "asymmetry": 0.47, "isotope": "14N", "quadrupole_coupling_size_MHz": 0.638, "highest_NQR_line_MHz": 0.554}, "N10": {"Vzz_1e21_V_per_m2": -2.05, "asymmetry": 0.78, "isotope": "14N", "quadrupole_coupling_size_MHz": 1.02, "highest_NQR_line_MHz": 0.959}, "N11": {"Vzz_1e21_V_per_m2": -1.93, "asymmetry": 0.79, "isotope": "14N", "quadrupole_coupling_size_MHz": 0.953, "highest_NQR_line_MHz": 0.902}, "N12": {"Vzz_1e21_V_per_m2": -1.62, "asymmetry": 0.72, "isotope": "14N", "quadrupole_coupling_size_MHz": 0.803, "highest_NQR_line_MHz": 0.747}}}, "structure": {"cell": {"a": 6.416, "b": 6.419, "c": 10.4, "alpha": 90.01, "beta": 90.01, "gamma": 119.99}, "sites": [["Zn", "1a", 0, 0, 0], ["Zn", "1a", 0.0006, 0.4997, 0.0031], ["Zn", "1a", 0.1775, 0.8383, 0.7593], ["Zn", "1a", 0.6574, 0.8277, 0.7571], ["Ga", "1a", 0.0057, 0.01, 0.4845], ["Ga", "1a", 0.1679, 0.8331, 0.2332], ["Ga", "1a", 0.1686, 0.3346, 0.2336], ["Ga", "1a", 0.1763, 0.3361, 0.7429], ["Ga", "1a", 0.4975, 0.4923, 0.4859], ["Ga", "1a", 0.4978, 0.497, 0.9951], ["Ga", "1a", 0.5011, 0.0013, 0.9938], ["Ga", "1a", 0.5058, 0.0098, 0.4855], ["Ga", "1a", 0.6576, 0.326, 0.7445], ["Ga", "1a", 0.6659, 0.8318, 0.2355], ["Ga", "1a", 0.667, 0.3339, 0.2362], ["Ga", "1a", 0.9961, 0.4918, 0.4857], ["O", "1a", 0.005, 0.0114, 0.7873], ["O", "1a", 0.1671, 0.834, 0.5434], ["O", "1a", 0.6687, 0.8345, 0.5417], ["O", "1a", 0.9949, 0.4873, 0.7872], ["N", "1a", 0.0003, 0.9994, 0.3029], ["N", "1a", 0.0009, 0.5006, 0.303], ["N", "1a", 0.1688, 0.3358, 0.5532], ["N", "1a", 0.1747, 0.3365, 0.0526], ["N", "1a", 0.1763, 0.8382, 0.0516], ["N", "1a", 0.4976, 0.4904, 0.8035], ["N", "1a", 0.5011, 0.5006, 0.3037], ["N", "1a", 0.5006, 0.9995, 0.3041], ["N", "1a", 0.5099, 0.0111, 0.805], ["N", "1a", 0.6583, 0.8279, 0.0526], ["N", "1a", 0.6595, 0.3299, 0.0539], ["N", "1a", 0.6684, 0.3353, 0.5536]], "relaxed_in": "r²SCAN", "starting_structure": "a calculated one from the Open Quantum Materials Database"}, "ground_state": {"method": "r²SCAN", "program": "dft", "energy_above_hull_meV_per_atom": 82, "magnetic_order": "none"}, "notes_on_the_results": {"notes": ["By Löwdin's projections, Ga1's p orbital along the axis of Vzz holds 0.50 electrons, and the two across it 0.41 each on average; Ga12's p orbital along the axis of Vzz holds 0.41 electrons, and the two across it 0.48 each on average; Ga8's p orbital along the axis of Vzz holds 0.50 electrons, and the two across it 0.41 each on average. These counts move charge from anions to cations, so they compare only between sites with like neighbours, and to about 0.03 electron. In our tests an imbalance of under 0.2 electron followed the gradient poorly.", "At Zn1, Zn2, Zn3, Zn4, O1, O2, O3, O4, N1, N2, N3, N4, N5, N6, N7, N8, N9, N10, N11 and N12, a coarser mesh of k-points may change the gradient by up to a quarter, or by 0.04 × 10²¹ V/m² where it is small.", "Where the asymmetry is near 1, Vzz's sign and axis say little.", "The remaining notes are on the crystal's structure and ground state.", "The ground state's bands, in r²SCAN, touch or overlap only slightly, and that functional can close a real gap."]}, "run_times": {"this_property": ["r²SCAN single point with electric field gradients, 2 runs (32 atoms): 53 s (168 k-points) and 94 s (320 k-points) on 16 vCPUs (AMD EPYC).", "r²SCAN single point (32 atoms, 256 k-points): 1.9 min on 16 vCPUs (AMD EPYC).", "Together these used 69 vCPU-minutes."]}}